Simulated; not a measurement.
{"formula": "WFe4Al3", "space_group": "P4/mmm", "property": "plasma frequency and Fermi velocity", "method": {"name": "r²SCAN", "program": "The DFT code and BoltzTraP2 26.3.1", "known_error": "In our tests on 28 metals, its plasma frequencies missed the measured ones by 13% in the median and were mostly too high, most of all in the magnets Fe and FeSn, at 1.7 and 2.6 times the measured."}, "notes": ["BoltzTraP2 interpolated the bands from 684 irreducible k-points. The sums over the Fermi surface are at 300 K, without spin–orbit coupling. The plasma frequency is Drude's, unscreened. All electrons are taken to have one mean free path λ, which isn't calculated. Correlations that make electrons heavier are left out.", "These are the figures of the magnetic order that is given, and can change much with that order.", "The remaining notes are on the crystal's structure and ground state.", "r²SCAN puts the magnetic metals Cr, Fe and Co too low in energy beside many of their compounds, so one that has been made can seem unstable, most of all where that element is among its competing phases.", "r²SCAN can give a metal moments that are too large, or that the real one lacks, and can choose the wrong order."], "structure": {"cell": {"a": 2.98, "c": 11.498}, "sites": [["W", "1a", 0, 0, 0], ["Fe", "2h", 0.5, 0.5, 0.1318], ["Fe", "2h", 0.5, 0.5, 0.3822], ["Al", "1b", 0, 0, 0.5], ["Al", "2g", 0, 0, 0.2556]], "relaxed_in": "r²SCAN", "starting_structure": "a calculated one from the Alexandria database"}, "values": {"plasma_frequency_eV": 3.01, "rms_fermi_velocity_1e5_m_per_s": 2.95, "resistivity_times_mean_free_path_1e-16_ohm_m2": 17.1, "lowest_plasma_frequency_eV": 2.16, "highest_plasma_frequency_eV": 3.36, "resistivity_times_mean_free_path_along_best_axis_1e-16_ohm_m2": 14.4, "resistivity_times_mean_free_path_along_worst_axis_1e-16_ohm_m2": 27.3}, "ground_state": {"method": "r²SCAN", "program": "dft", "energy_above_hull_meV_per_atom": 91, "magnetic_order": "antiferromagnetic"}, "notes_on_the_results": {"notes": ["The plasma frequency is 3.36 eV in the ab plane and 2.16 along c, with a root mean square of 3.01. On their own k-mesh, these sums have 0.51 states per eV and atom at the Fermi level.", "The resistivity times λ is 14.4 × 10⁻¹⁶ Ω m² in the ab plane and 27.3 along c, with a harmonic mean of 17.1."]}, "run_times": {"this_property": ["r²SCAN single point with band energies, 8 runs (16 atoms, 576 k-points, spin-polarised): from 28 s (bands at 51 k-points) to 52 s (bands at 320 k-points) on 16 vCPUs (Intel Xeon), summing to 5.2 min.", "BoltzTraP2, band interpolation and Boltzmann transport, 4 runs (16 atoms, 16 bands): from 4 s (106 irreducible k-points) to 8 s (684 irreducible k-points) on 4 vCPUs, summing to 23 s.", "Together these used 84 vCPU-minutes."]}}